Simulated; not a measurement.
{"property": "binding of a point defect to a dislocation", "host": "SiC", "host_structure": "4H", "dislocation": "basal 90° Shockley partial", "burgers_vector": "1/3⟨1-100⟩, 1.78 Å long", "line": "⟨11-20⟩", "glide_plane": "(0001)", "core": "C core", "form": "glide set, with the double-period reconstruction", "defect": "Ni in place of Si", "series": ["Substitutes for Si, and its vacancy, at the basal 90° Shockley partial (C core; double period) in 4H-SiC, by defect", "Ni in place of Si at the dislocations of 4H-SiC, by dislocation"], "definition": "The defect's energy in the perfect crystal less that at its best place found at the core, each over the same cell without it, so that a positive value means attraction. The defect is defined by the atoms added and removed, and may take any shape. The main value has the Fermi level at the middle of each method's own gap, and on each side the charge that HSE06 makes stable there, among those found. The cores' own bands keep their filling.", "cell": "A periodic cell of 896 atoms, 12.3 Å long along the line, has two straight dislocations of opposite sign, joined by a ribbon of single Shockley stacking fault. Each lies 19 Å from the nearest other, and the cell was strained to cancel its mean stress, except along the line. The two cores are chemically unlike. One dislocation takes the defect.", "method": "Plane-wave PAW DFT in our DFT code, at 0 K, with no vibrations or spin–orbit coupling. Every run has a cutoff of 330 eV (the middle of its fade, and below the program's default for many elements) and Gaussian smearing of 0.01 eV. r²SCAN relaxed the structures, at its own lattice. The values in HSE06 and a dielectric-dependent r²SCAN hybrid (15.1% exact exchange, which is 1/ε∞ in r²SCAN) are single points on those. Each supercell's energy follows our DFT code's search for lower electronic states, magnetic ones included. The reference is a perfect supercell of 896 atoms with the same length along the line. Forces are under 0.02 eV/Å, at the k-point (¼, ¼, ¼). Charged cells have Kumagai and Oba's correction, with r²SCAN's static permittivity (a mean of 10.0), and the two cells are aligned by the potential at the atoms farthest from the cores. A charge counts only where our own test finds its carriers bound to the defect, and not spread through the cell or along a core. A carrier that only a hybrid's own relaxation would trap is missed.", "search": "At the core the learned potential PET-OMat made 64 relaxations, from unlike sites and from random leaps. At each charge of the main search another learned potential relaxed 44 starts. DFT relaxed 16 structures: the lowest of those and some sites picked for their strain or bonding, and at other charges its own lowest and some with a bond opened. The perfect crystal was searched likewise, with 10 in DFT.", "known_errors": "This kind of calculation missed its small check against measurements. In Si, r²SCAN binds neutral O 44% and neutral B 90% more strongly than measured, and neutral Au 53% more weakly, though measurements average over sites. A weaker check of sites, mostly against images of nitride alloys, passed with 9 of 10: in eight cases in GaN, AlN and diamond (four from one experiment) r²SCAN puts the solute on the observed side of the core, as its size alone would, and in GaN it picks the dislocation that gathers more Al, but not the one that gathers more Mg. Binding energies in other hosts, and the charge levels, are unchecked. In 15 repeats, a cell with 1.8 times the atoms changed r²SCAN's binding by 0.025 eV (3%) on average, and by up to 0.08 eV (20%) for a charged dopant in GaAs. In 5, a longer line changed it by 0.016 eV (1%) on average. In 29 random cases, two searches from different seeds, one twice as wide and neither with exchanges of atoms, gave main values within 0.05 eV in 25. For a vacancy and an interstitial in SiC they differed by 0.6 and 0.7 eV (19 and 66%). In 6 cases the energy at some charge differed by over 0.1 eV, so the other charges and the levels are less sure. On 67 bindings in 14 semiconductors, r²SCAN in VASP differed by 0.024 eV (2%) on average, and at most by 0.18 eV (43%), for Cu in InP. That leaves out five in which VASP ended in another spin state, and those in which it gave no value. In 58 tests of r²SCAN, PBEsol and RPBE on small cells, these settings gave forces within 0.5% of those at 600 eV with the default cores.", "charge": {"at_the_core": -1, "in_the_perfect_crystal": -1}, "binding_energy_eV": {"r²SCAN": 1.16, "HSE06": 1.16, "dielectric-dependent r²SCAN hybrid": 1.09}, "agreement": "All find attraction. They span 0.07 eV, or 6% of their mean size.", "by_charge": {"+2": {"r²SCAN at the core": "leaves holes in a band", "r²SCAN in the perfect crystal": "4 C at 1.91–1.92 Å, 0.0 μB, and metastable, as freeing carriers to a band gains 0.07 eV"}, "+1": {"r²SCAN at the core": "leaves holes in a band", "r²SCAN in the perfect crystal": "4 C at 1.92–1.93 Å, 1.0 μB"}, "0": {"r²SCAN at the core": "4 C at 1.89–2.13 Å, 2.0 μB", "r²SCAN in the perfect crystal": "4 C at 1.94–1.96 Å, 2.0 μB", "binding_eV": {"r²SCAN": 1.41, "HSE06": 1.5}}, "−1": {"r²SCAN at the core": "4 C at 1.89–2.10 Å, 1.0 μB", "r²SCAN in the perfect crystal": "4 C at 1.97–1.99 Å, 3.0 μB", "binding_eV": {"r²SCAN": 1.16, "HSE06": 1.16}}, "−2": {"r²SCAN at the core": "4 C at 1.88–2.23 Å, 0.0 μB", "r²SCAN in the perfect crystal": "4 C at 2.00–2.01 Å, 2.0 μB", "binding_eV": {"r²SCAN": 1.03, "HSE06": 0.74}}}, "charge_levels": {"about": "Transitions between the charges that count, in eV above the perfect crystal's valence edge, so with no shallow, hydrogen-like ones. HSE06 has only the charges that r²SCAN makes stable in or near its gap, at the core or in the crystal. The core's are given only within the window in which the clean core stays neutral, as judged by the clean array's bands and by opening a bond to trap two carriers.", "r²SCAN": {"crystal's_gap": 2.61, "in_the_perfect_crystal": {"+1/0": 0.33, "0/−1": 0.77, "−1/−2": 2.13}, "window": [0.48, 2.4], "at_the_core": {"0/−1": 1.02, "−1/−2": 2.25}, "binding_eV_with_the_Fermi_level_at_the_window's_ends": [1.41, 1.03]}, "HSE06": {"crystal's_gap": 3.14, "in_the_perfect_crystal": {"+1/0": 0.4, "0/−1": 0.82, "−1/−2": 2.28}, "window": [0.49, 2.91], "at_the_core": {"0/−1": 1.17, "−1/−2": 2.7}, "binding_eV_with_the_Fermi_level_at_the_window's_ends": [1.5, 0.74]}}, "by_place": {"about": "r²SCAN's binding at each unlike place that it relaxed, with the charge 0 there and in the perfect crystal. The crystal has hexagonal and cubic sites, and the reference is the lower, so a place of the other sort includes their difference.", "columns": ["x from the core's middle (Å)", "y", "the clean site's volume (% over the crystal's)", "nearest atoms", "binding (eV)"], "rows": [[0.4, 0.6, 5.9, "4 C at 1.89–2.13 Å", 1.41], [-0.5, 0.6, 3.0, "4 C at 1.88–2.05 Å", 1.17], [0.0, -1.7, -2.3, "4 C at 1.91–1.97 Å, with 0 μB, for 2 in the crystal", 1.15], [0.0, -1.8, -2.1, "4 C at 1.89–1.97 Å, with 0 μB, for 2 in the crystal", 1.15], [2.9, 0.6, 7.4, "4 C at 1.89–2.07 Å", 0.72], [2.6, -1.9, -5.8, "4 C at 1.90–1.93 Å", 0.3], [6.2, -9.4, 0.2, "4 C at 1.94 Å", -0.01, "between the dislocations"]]}, "structures_in_r²SCAN": {"about": "Of the main states. Atoms are given in Å from the guest, with z along the line, and at the core y normal to (0001). The crystal's nearest neighbours are 1.89 Å apart. A Löwdin charge depends on its basis, and suits only a comparison of the two places.", "clean_core": {"period_ang": 6.16, "in_6.16_ang_of_line": {"rings_of_3_4_5_or_7_atoms": {"5": 4, "7": 8}, "atoms_without_their_four_usual_neighbours": {"C bonded to 1 C and 3 Si": 4}}, "shortest_and_longest_bonds_ang": {"Si–C": [1.82, 2.0], "C–C": [1.68, 1.69]}, "least_and_greatest_bond_angle_deg": [92, 136]}, "at_the_core": {"ang_from_the_core's_middle": 0.6, "side": "away from the extra half-plane (stretched)", "clean_site's_Voronoi_volume_percent_over_the_crystal's": 5.9, "clean_site's_neighbours": {"C": 4}, "electron's_potential_energy_at_the_clean_site_over_the_far_atoms'_eV": -0.14, "nearest_atoms": "4 C at 1.89–2.10 Å", "ang_off_its_site": 0.23, "host_atoms_that_moved_over_0.3_bonds": 0, "Lowdin_charge_e": 0.99, "moment_added_to_the_cell_muB": 1.0, "guest's_Hirshfeld_moment_muB": 0.73, "charge_correction_eV": 0.07, "atoms": ["Ni 0.00 0.00 0.00", "C -0.96 -0.57 1.53", "C 1.87 -0.61 0.51", "C 0.35 -0.68 -1.89", "C -0.38 2.02 0.41", "C -2.44 -0.60 0.72", "Si -0.24 -2.44 -1.26", "Si 2.67 0.10 -0.99", "Si 1.42 2.59 0.46", "Si -0.88 0.12 -2.94", "Si -0.41 -2.42 1.86", "Si -1.31 2.61 -1.09", "C 1.84 -0.66 -2.46", "Si 2.50 0.09 2.09", "Si 2.15 -2.44 0.46", "C 2.40 2.00 -1.06", "C -1.15 -3.10 0.31", "C -0.47 1.99 -2.70"]}, "in_the_perfect_crystal": {"nearest_atoms": "4 C at 1.97–1.99 Å", "ang_off_its_site": 0.0, "host_atoms_that_moved_over_0.3_bonds": 0, "Lowdin_charge_e": 1.12, "moment_added_to_the_cell_muB": 3.0, "guest's_Hirshfeld_moment_muB": 1.58, "charge_correction_eV": 0.07, "atoms": ["Ni 0.00 0.00 0.00", "C -0.93 -0.66 1.61", "C -0.93 -0.66 -1.61", "C 1.86 -0.66 0.00", "C 0.00 1.99 0.00", "Si -0.01 0.00 -3.07", "Si -0.01 0.00 3.07", "Si -2.66 0.00 -1.54", "Si 2.66 0.00 1.53", "Si 2.66 0.00 -1.53", "Si -2.66 0.00 1.54", "Si 1.78 -2.50 0.00", "Si -0.89 -2.50 -1.54", "Si -0.89 -2.50 1.54", "Si 1.77 2.52 0.00", "Si -0.88 2.52 1.53", "Si -0.88 2.52 -1.53"]}}, "run_times": ["r²SCAN relaxation of the host alone in the dipole's cell, with a search for lower electronic states, in our DFT code (896 atoms): 516 s on 32 vCPUs (AMD EPYC).", "a search of a defect's sites and shapes, with the learned potential PET-OMat, 2 runs (896 atoms): 160 to 191 s each on 16 vCPUs (AMD EPYC).", "r²SCAN relaxation of the defect in the dipole's cell, with a search for lower electronic states, in our DFT code, 16 runs (896 atoms): 65 to 157 s each on one H100.", "relaxations with a learned potential, and not DFT, 10 runs (896 atoms): 5 to 12 s each on one shared H100.", "HSE06 single point of the defect in the dipole's cell, with a search for lower electronic states, in our DFT code, 3 runs (896 atoms): 187 to 304 s each on one H100.", "HSE06 single point of the host alone in the dipole's cell, with a search for lower electronic states, in our DFT code (896 atoms): 58 s on one H200.", "r²SCAN relaxation of carriers that the clean core traps, in the dipole's cell, with a search for lower electronic states, in our DFT code, 2 runs (896 atoms): 707 to 1,144 s each on 32 vCPUs (AMD EPYC).", "HSE06 single point of carriers that the clean core traps, in the dipole's cell, with a search for lower electronic states, in our DFT code (896 atoms): 91 s on one H200.", "dielectric-dependent r²SCAN hybrid single point of the defect in the dipole's cell, with a search for lower electronic states, in our DFT code (896 atoms): 288 s on one H100.", "dielectric-dependent r²SCAN hybrid single point of the host alone in the dipole's cell, with a search for lower electronic states, in our DFT code (896 atoms): 86 s on one H100.", "r²SCAN relaxation of the host alone in the perfect supercell, with a search for lower electronic states, in our DFT code (896 atoms): 455 s on 32 vCPUs (AMD EPYC).", "r²SCAN relaxation of the defect in the perfect supercell, with a search for lower electronic states, in our DFT code, 10 runs (896 atoms): 64 to 126 s each on one H100.", "HSE06 single point of the defect in the perfect supercell, with a search for lower electronic states, in our DFT code, 5 runs (896 atoms): 82 to 235 s each on one H100.", "HSE06 single point of the host alone in the perfect supercell, with a search for lower electronic states, in our DFT code (896 atoms): 61 s on one H200.", "dielectric-dependent r²SCAN hybrid single point of the defect in the perfect supercell, with a search for lower electronic states, in our DFT code (896 atoms): 104 s on one H100.", "dielectric-dependent r²SCAN hybrid single point of the host alone in the perfect supercell, with a search for lower electronic states, in our DFT code (896 atoms): 88 s on one H100."]}